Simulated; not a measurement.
{"formula": "BiMnCrO6", "space_group": "P4_2nm", "property": "refractive index and optical absorption", "method": {"name": "r²SCAN+U by independent particles, moved to HSE06's gap, without excitons, local fields, phonons or spin–orbit coupling", "program": "dft", "known_error": "We have no test on magnets, and in our tests on 54 other crystals with direct gaps over 1.2 eV, it missed the refractive index measured below the gap by 3% on average."}, "notes": ["HSE06 can hold up moments and open a false gap in a compound that is really a metal, as many with one d electron or a mixed valence are.", "The onsets share the error of HSE06's gap. In our tests on 44 magnetic insulators of 3d metals, HSE06 missed the measured gap, mostly an edge of absorption, by 0.7 eV on average, and was usually too wide.", "The remaining notes are on the crystal's structure and ground state.", "In our tests on oxides, the gap in r²SCAN with a U missed measured ones by 0.5 eV on average, and was about as often too wide as too narrow.", "r²SCAN+U can choose the wrong magnetic order, or give one to a crystal that really has none."], "caution": "Some of these results are doubtful; see the notes after them.", "structure": {"cell": {"a": 4.617, "c": 9.213}, "sites": [["Bi", "2a", 0, 0, 0], ["Mn", "2a", 0, 0, 0.3343], ["Cr", "2a", 0, 0, 0.6671], ["O", "4c", 0.1794, 0.1794, 0.4957], ["O", "4c", 0.1964, 0.1964, 0.18], ["O", "4c", 0.2059, 0.2059, 0.8256]], "relaxed_in": "r²SCAN+U (U = 1.7 eV on Mn and 1 eV on Cr)", "starting_structure": "a calculated one from the Alexandria database"}, "values": {"refractive_index_at_long_wavelengths": 2.54, "electronic_permittivity": 6.44, "refractive_index_at_589_nm": 2.86, "refractive_index_at_589_nm_by_polarisation": {"across c": 2.82, "along c": 2.93}, "birefringence_at_long_wavelengths": 0.194, "birefringence_at_589_nm": 0.111, "abbe_number": null, "onset_of_direct_absorption_at_1_per_μm_eV": 2.02, "onset_above_band_gap_eV": 0.74, "onset_of_direct_absorption_at_10_per_μm_eV": 3.06, "direct_absorption_at_589_nm_per_μm": 2.9, "efficiency_of_an_ideal_solar_cell_0.5_μm_thick_by_direct_absorption_percent": 13.5}, "ground_state": {"method": "r²SCAN+U", "program": "dft", "energy_above_hull_meV_per_atom": 101, "magnetic_order": "antiferromagnetic"}, "notes_on_the_results": {"notes": ["Every transition is moved up by 1.13 eV, which makes the least direct gap 1.28 eV, as in HSE06. That is also its band gap.", "The transition across r²SCAN+U's least direct gap, at M, is forbidden or nearly so: its Kane energy 2|p|²/m is under 0.01 eV. The first transition at that point whose mean Kane energy is 1 eV or more lies 2.40 eV higher.", "Direct absorption that is under 1 per μm, but can still matter in a thick piece, begins at the least direct gap of 1.28 eV.", "Some polarisation reaches 1 per μm at 2.00 eV, and at 2.29 eV all of them do, a spread of 0.29 eV. By axis, it is first reached at 2.00 eV across c and 2.29 eV along c.", "Up to 8 eV, the mean ε₂, smoothed by 0.1 eV, has peaks of 6.1 at 4.1 eV and 7.5 at 5.5 eV.", "Light of 589 nm lies above the direct gap, so the index there is the real part of a complex one, which we haven't tested and which can change fast with the wavelength. The mean index rises by 0.1732 from 656 to 486 nm, for an Abbe number of 10.7, which doesn't count, since the crystal absorbs at or near those wavelengths.", "Sunlight (AM1.5G) offers 36.2 mA/cm² above the band gap of 1.28 eV, of which a film 500 nm thick on a mirror, with no reflection at its front, absorbs 15.2. With only the radiative loss of a perfect absorber with that gap, a film's efficiency would be 13.5%. That is as uncertain as the absorption near the edge.", "The shift exceeds the gap that it corrects, so the strength of the absorption near the edge is uncertain. Where that absorption is strong, the index is uncertain too, even at long wavelengths. In a magnet one shift for all transitions is crude, and those within an ion's own shell, which colour many such crystals, are missing. If p, d or f levels of Bi form a band edge, spin–orbit coupling mixes them, which can brighten a weak or forbidden transition, though not one that parity forbids, and can shrink the spread between polarisations."]}, "run_times": {"this_property": ["HSE06 single point with band energies (18 atoms, 75 k-points, bands at 5 k-points, spin-polarised): 1.8 min on 16 vCPUs (Intel Xeon).", "r²SCAN+U single point with independent-particle optics (18 atoms, 192 k-points, 48-point k-mesh for the optics, 147 bands, k·p interpolation between the k-points, spin-polarised): 67 s on 16 vCPUs (Intel Xeon).", "r²SCAN+U single point with independent-particle optics (18 atoms, 192 k-points, 1 k-point for the optics, 41 empty bands, spin-polarised): 85 s on 16 vCPUs (Intel Xeon).", "Together these used 70 vCPU-minutes."]}}